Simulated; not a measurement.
{"formula": "La2YAg6", "space_group": "P6/mmm", "property": "orbital make-up of the electronic states", "method": {"name": "r²SCAN, with Löwdin's projections of the states", "program": "our DFT code", "known_error": "In our tests on 61 crystals, our DFT code and VASP agreed within 0.05 eV on a centre and 1 point on a share nine times in ten, but another choice of orbitals often changes a share by 10 to 60% of itself, and typically moves a centre by 0.1 eV, or by 0.3 for an early metal's d and 0.7 for a metal's p."}, "notes": ["Our DFT code projects the states on free atoms' orbitals, made orthogonal by Löwdin's method, and our own script averages over energy, so counts and shares are approximate.", "A shell's centre is the mean energy of the middle 80% of its filled states, over all its element's atoms, and its marks are the means around their 10% and 90% points. Its count includes its share of the bonds, so a formally empty shell has one too.", "Energies are from the Fermi level, and states are counted down to −12 eV, or −17 for La 5d and Y 4d. A shell may have gaps between its marks, so its centre is a mean and needn't be a level. Weight in a distant band can pull a mark far out, and the centre too.", "Densities of states are of both spins, and are converged to about 5%, except beside narrow peaks and in dips. Those at the Fermi level are averaged over about 0.1 eV, so beside a steep edge they take in its tail.", "The rest of the states lies in shells that aren't named, such as most elements' outer s, or in no orbital, as between the atoms. Most metals' empty p shells aren't projected on, so their neighbours' counts and shares take in part of that weight.", "The d shells of La and Y are wide enough to take in part of the neighbours' states, so their weight in the filled states and at the Fermi level can be too high.", "The f shell of La is empty in the free atom, so its count is mixed in from other states, and its weight in the filled states and at the Fermi level depends much on the projection."], "structure": {"cell": {"a": 8.273, "c": 3.604}, "sites": [["La", "2c", "1/3", "2/3", 0], ["Y", "1a", 0, 0, 0], ["Ag", "6k", 0.3299, 0, 0.5]], "relaxed_in": "r²SCAN", "starting_structure": "a calculated one from the Alexandria database"}, "values": {"filled_shells": {"La 5d": {"electrons_per_atom": 2.3, "centre_eV": -2.05, "lower_mark_eV": -5.5, "upper_mark_eV": -0.2}, "La 4f": {"electrons_per_atom": 0.2, "centre_eV": -1.87, "lower_mark_eV": -5.5, "upper_mark_eV": -0.1}, "Y 4d": {"electrons_per_atom": 2.0, "centre_eV": -1.95, "lower_mark_eV": -5.4, "upper_mark_eV": -0.2}, "Ag 4d": {"electrons_per_atom": 9.8, "centre_eV": -5.06, "lower_mark_eV": -5.9, "upper_mark_eV": -4.1}}, "states_at_the_fermi_level_per_eV_per_atom": 0.76, "mean_states_per_eV_per_atom_in_ranges_from_the_fermi_level": {"−1.5 to 0 eV": 0.43, "−0.3 to 0 eV": 0.75, "0 to 0.3 eV": 0.77, "0 to 1.5 eV": 0.85}, "shares_at_the_fermi_level_percent": {"La 5d": 43, "Y 4d": 18, "La 4f": 5, "Ag 4d": 4, "the rest": 30}, "states_at_the_fermi_level_per_eV_per_atom_of_its_element": {"La 5d": 1.48, "La 4f": 0.17, "Y 4d": 1.2, "Ag 4d": 0.044}}, "ground_state": {"method": "r²SCAN", "program": "our DFT code", "energy_above_hull_meV_per_atom": 35, "magnetic_order": "none"}, "notes_on_the_results": {"notes": ["Within 1.5 eV of the Fermi level the density of states, per eV and atom and averaged over about 0.1 eV, is highest (1.14) at +0.90 eV. Within 1.5 eV of the Fermi level it is lowest (0.28) at −1.30 eV."]}, "run_times": {"this_property": ["Our DFT code, r²SCAN single point with density of states (9 atoms, 250 k-points, 1,458-point k-mesh for the density of states): 16 s on 16 vCPUs (AMD EPYC)."]}}